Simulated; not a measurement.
{"formula": "Mn2Ge", "space_group": "Pnma", "property": "electric field gradients and quadrupole couplings", "method": {"name": "r²SCAN", "program": "dft", "known_error": "In our tests on 74 crystals, none a known magnet or with a U, 83 quadrupole couplings lay typically 10% from the measured ones, but small ones can be far off, and in four salts with nearly degenerate d orbitals Fe's Mössbauer splittings were mostly 1.6 to 3 times too large."}, "notes": ["The gradients are for atoms at rest. Vzz is the tensor's principal value of largest size. A coupling is the size of eQVzz/h, for the isotope's tabulated quadrupole moment Q (Stone, IAEA, INDC(NDS)-0833, 2021). A site's number counts its element's sites in the structure's order.", "The gradients are those of the magnetic state, whose order, uneven filling of the orbitals or slight distortion can give a site a gradient or an asymmetry that the structure's symmetry forbids. Where it makes a site's atoms differ, the largest is given. An NQR line leaves out the hyperfine field of that order, which would split it.", "The remaining notes are on the crystal's structure and ground state.", "r²SCAN can give a metal moments that are too large, or that the real one lacks, and can choose the wrong order.", "r²SCAN's large moments on Mn made several metals' volumes over 5% too large in our tests."], "caution": "Some of these results are doubtful; see the notes after them.", "structure": {"cell": {"a": 6.089, "b": 3.828, "c": 7.711}, "sites": [["Mn", "4c", 0.047, 0.25, 0.1912], ["Mn", "4c", 0.1469, 0.25, 0.5591], ["Ge", "4c", 0.238, 0.25, 0.8751]], "relaxed_in": "r²SCAN", "starting_structure": "a calculated one from the Open Quantum Materials Database"}, "values": {"sites": {"Mn1": {"Vzz_1e21_V_per_m2": -1.63, "asymmetry": 0.17, "Vzz_axis": "towards a neighbouring Ge", "isotope": "55Mn", "quadrupole_coupling_size_MHz": 13.0, "highest_NQR_line_MHz": 3.88}, "Mn2": {"Vzz_1e21_V_per_m2": 1.8, "asymmetry": 0.28, "Vzz_axis": "towards a neighbouring Ge", "isotope": "55Mn", "quadrupole_coupling_size_MHz": 14.4, "highest_NQR_line_MHz": 4.25}, "Ge": {"Vzz_1e21_V_per_m2": 6.27, "asymmetry": 0.39, "isotope": "73Ge", "quadrupole_coupling_size_MHz": 29.7, "highest_NQR_line_MHz": 4.89}}}, "ground_state": {"method": "r²SCAN", "program": "dft", "energy_above_hull_meV_per_atom": 13, "magnetic_order": "antiferromagnetic"}, "notes_on_the_results": {"notes": ["By Löwdin's projections, Mn1's d orbitals hold 5.60 electrons, and dxy + dx²−y² − (dxz + dyz)/2 − dz² is −0.06, with z along the axis of Vzz; Mn2's d orbitals hold 5.73 electrons, and dxy + dx²−y² − (dxz + dyz)/2 − dz² is +0.06, with z along the axis of Vzz. These counts move charge from anions to cations, so they compare only between sites with like neighbours, and to about 0.03 electron. A positive imbalance makes Vzz more positive, but uneven p orbitals, which aren't counted, often outweigh it.", "At Ge, a coarser mesh of k-points may change the gradient by up to a quarter, or by 0.04 × 10²¹ V/m² where it is small."]}, "run_times": {"this_property": ["r²SCAN single point with electric field gradients, 2 runs (12 atoms, spin-polarised): 45 s (500 k-points) and 84 s (1,008 k-points) on 16 vCPUs (AMD EPYC).", "r²SCAN single point (12 atoms, 500 k-points, spin-polarised): 57 s on 16 vCPUs (AMD EPYC).", "Together these used 50 vCPU-minutes."]}}